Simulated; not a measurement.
{"formula": "Ag8SiS6", "space_group": "Pna2_1", "property": "relaxed structure and ground state", "method": {"name": "vdW-DF-cx", "program": "VASP 6.6.1", "in_general": "The crystal is relaxed with density functional theory in VASP, a plane-wave PAW code, using vdW-DF-cx, a nonlocal van der Waals functional, with spin. DFT starts from a learned potential's guess (PET-MAD or PET-OMat) where that lies near the starting structure, and from the starting structure too where the guess goes far. A few collinear magnetic orders are tried wherever a moment survives, and the relaxation keeps the starting symmetry unless such an order lowers it. All this is at 0 K, for perfectly ordered crystals, without zero-point energy, spin–orbit coupling or a Hubbard U. VASP gives the energies, forces and stresses, and our own optimiser moves the atoms and the cell, with the stress corrected for the finite cutoff."}, "values": {"volume_Å3_per_atom": 19.02, "density_g_per_cm3": 6.3, "formation_energy_eV_per_atom": -0.204, "band_gap_eV": 0.65, "least_direct_gap_eV": 0.65, "magnetic_order": "none"}, "structure": {"cell": {"a": 14.892, "b": 7.348, "c": 10.431}, "sites": [["Ag", "4a", 0.0122, 0.0162, 0], ["Ag", "4a", 0.0594, 0.2321, 0.2263], ["Ag", "4a", 0.0695, 0.5861, 0.8964], ["Ag", "4a", 0.0902, 0.6054, 0.5866], ["Ag", "4a", 0.1367, 0.2728, 0.7566], ["Ag", "4a", 0.2196, 1.0124, 0.9674], ["Ag", "4a", 0.2317, 0.8794, 0.5654], ["Ag", "4a", 0.2423, 0.6374, 0.7796], ["Si", "4a", 0.1229, 0.7292, 0.2349], ["S", "4a", 0.0046, 0.7233, 0.1175], ["S", "4a", 0.1162, 0.8478, 0.7521], ["S", "4a", 0.1228, 0.4977, 0.3605], ["S", "4a", 0.1145, 0.2819, -0.0071], ["S", "4a", 0.1283, 0.9657, 0.3575], ["S", "4a", 0.2361, 0.73, 0.1086]], "relaxed_in": "vdW-DF-cx", "starting_structure": "a measured one from the Crystallography Open Database", "before_relaxation": {"space_group": "Pna2_1", "cell": {"a": 15.024, "b": 7.428, "c": 10.533}, "sites": [["Ag", "4a", 0.0158, 0.0078, 0], ["Ag", "4a", 0.0637, 0.2269, 0.2363], ["Ag", "4a", 0.0714, 0.5629, 0.9174], ["Ag", "4a", 0.0784, 0.5937, 0.5898], ["Ag", "4a", 0.1269, 0.2193, 0.7771], ["Ag", "4a", 0.2237, 0.9933, 0.9751], ["Ag", "4a", 0.2279, 0.8862, 0.5801], ["Ag", "4a", 0.2399, 0.6138, 0.7905], ["Si", "4a", 0.1235, 0.7294, 0.2498], ["S", "4a", 0.01, 0.7291, 0.1302], ["S", "4a", 0.114, 0.811, 0.7609], ["S", "4a", 0.1222, 0.4943, 0.3654], ["S", "4a", 0.1227, 0.2663, 0.0009], ["S", "4a", 0.1277, 0.9569, 0.3667], ["S", "4a", 0.2358, 0.7335, 0.1281]]}}, "measured": ["Measured at an unlisted temperature: a = 15.024 Å, b = 7.428 Å and c = 10.533 Å (Zeitschrift für Naturforschung B 32, 373, 1977; COD 7209375). The relaxed volume is 2.9% smaller. In the measured cell, the relaxed fractional coordinates put the farthest atom 0.43 Å from its measured place. One Ag atom's 2 nearest Ag in the measured crystal lie at a mean of 3.07 Å, and in the relaxed one the same atoms lie at a mean of 2.89 Å. Either the calculation or the measurement may be at fault, since published coordinates are often much less sure than the cell."], "notes_on_the_results": {"notes": ["Relaxed Ag₈SiS₆: space group Pna2_1, 60 atoms in the primitive cell, 19.02 Å³ per atom, 6.30 g/cm³", "Neighbours: Ag1 has 4 S (2 at 2.48, 1 at 2.57 and 1 at 3.26 Å) and 2 Ag at 2.93 and 3.11 Å [AgS₄, with angles of 87 to 137°; 1 more S at 3.40 Å]. Ag2 has 4 S at 2.58 to 2.69 Å and 4 Ag at 2.92 to 3.08 Å [AgS₄ tetrahedron, angles 98 to 118°]. Ag3 has 4 S (2 at 2.54, 1 at 2.70 and 1 at 2.95 Å) and 3 Ag (1 at 2.87, 1 at 2.90 and 1 at 2.94 Å) [AgS₄, with angles of 81 to 146°; 1 more S at 3.49 Å]. Ag4 has 4 S (3 at 2.51 to 2.82 and 1 at 3.31 Å) and 7 Ag at 2.92 to 3.30 Å [1 more S at 3.61 Å]. Ag5 and Ag6 have 4 S (3 at 2.46 to 2.60 and 1 at 2.98 to 3.14 Å) and 4 Ag at 2.90 to 3.17 Å. Ag7 has 4 S at 2.52 to 2.73 Å and 3 Ag (1 at 2.86, 1 at 2.92 and 1 at 2.97 Å) [AgS₄, with angles of 91 to 143°]. Ag8 has 2 S at 2.44 and 2.45 Å (166° apart) and 5 Ag at 2.86 to 3.12 Å. Si has 4 S (1 at 2.14, 2 at 2.15 and 1 at 2.16 Å) [SiS₄ tetrahedron, angles 106 to 113°]. S1 and S5 have 1 Si at 2.15 to 2.16 Å and 4 Ag at 2.44 to 2.82 Å. S2 has 8 Ag at 2.45 to 3.26 Å. S3 has 1 Si at 2.15 Å and 4 Ag (3 at 2.53 to 2.60 and 1 at 2.95 Å). S4 has 7 Ag (6 at 2.48 to 2.59 and 1 at 3.31 Å). S6 has 1 Si at 2.14 Å and 3 Ag (1 at 2.46, 1 at 2.56 and 1 at 2.66 Å). The shortest Ag–Si distance is 3.60 Å.", "DFT ends in this structure both from the starting structure and from a learned potential's guess.", "Formation energy: −0.204 eV per atom, from fcc Ag (space group Fm-3m), Si (space group Fd-3m) and orthorhombic S₈ (space group Fddd).", "Magnetism: no moments survive from a start with parallel spins.", "Band gap (vdW-DF-cx): 0.65 eV, direct, at Γ."]}, "run_times": {"this_calculation": ["The learned potential PET-MAD, first guess at the structure, which DFT may not use (60 atoms): 17 s on 4 vCPUs (Intel Xeon).", "VASP, vdW-DF-cx single point, 5 runs (60 atoms): from 10 min (4 k-points, spin-polarised, light settings) to 36 min (32 k-points) on 32 vCPUs, summing to 2.0 h.", "The learned potential PET-OMat, finite-difference Hessian to precondition DFT's relaxation, 2 runs (60 atoms): 23 to 32 s each on 4 vCPUs (AMD EPYC).", "VASP, vdW-DF-cx relaxation, 2 runs (60 atoms): 76 min (12 k-points, 6 steps) and 82 min (4 k-points, 11 steps) on 32 vCPUs (AMD EPYC).", "VASP, vdW-DF-cx single point with band energies (60 atoms, 16 k-points, bands at 62 k-points): 71 min on 32 vCPUs (AMD EPYC).", "Together these used 187 vCPU-hours."]}}